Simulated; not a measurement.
{"material": "Im-3m Cr(110) on Pm-3n Mo₃Ge(110)", "family": "joints between two conductors", "design": {"substrate": "Mo3Ge", "film": "Cr", "fit": 1}, "method": "One abrupt interface between two stoichiometric slabs in vacuum, at 0 K, with the film strained to the substrate. Indices are on the axes of each space group's standard setting. Each crystal was relaxed beforehand in r²SCAN+rVV10 in VASP. The learned potential PET-MAD ranked its faces and endings, and with D3 chose the arrangement, and but for magnetic metals and some other magnets set the film's thinning and inner displacements and each slab's far face, which DFT holds as they are. r²SCAN+rVV10 in our DFT code (PAW, 480 eV, dipole correction) relaxed up to 6 Å on each side of the interface, and the same atoms of each slab alone, for up to three pairs of endings. The values are those of the pair with the highest work of separation less the cost of its two cuts, which is the potential's less what the bare slabs gain in DFT.", "check_against_measurements": {"summary": "The works were compared with published values for 30 pairs. The 6 pairs of solid elements, whose values rest on estimated surface energies, were 0.27 J/m² off (root mean square), but the 24 of a metal on a carbide, nitride or boride, mostly measured as liquid drops and then raised by 28% (the median by which the solid metals' calculated surface energies exceed their liquids' measured surface tensions), were 1.3 J/m² too high on average, and their differences hardly beat predicting none (1.15 against 1.26 J/m²). The work functions of 41 faces, nearly all of elements, were 0.31 eV off, and 0.11 eV too low on average. Works between other compounds, and the distance, are unchecked. About a fifth of the library was added after this comparison: most of its magnets, ordered alloys and semimetals, every crystal of over 24 atoms, and those with Pr, Nd or a noble gas.", "properties": {"work of separation": {"bar": "missed, with an error in a change of 1.18 J/m², against a bar of 0.45 and 1.44 for predicting no change", "least_change_taken_as_resolved": "1.45 J/m²"}, "contact potential": {"bar": "missed, with an error in a change of 0.41 eV, against a bar of 0.30 and 0.82 for predicting no change", "least_change_taken_as_resolved": "0.45 eV"}}}, "warnings": ["r²SCAN makes chromium's moments several times too large, and its real order is a spin-density wave, so these values needn't be real chromium's.", "Chromium's calculated lattice constant is 2.3% over the measured one, so the strains aren't real chromium's.", "Nothing tests how far the two crystals would react in time, or whether this interface could be grown. Other faces, endings or oxygen contents can give very different values."], "substrate": {"formula": "Mo3Ge", "space_group": "Pm-3n", "lattice_lengths_A": [4.932, 4.932, 4.932], "face": "(110)", "cells_in_the_ending": 1, "outer_planes_before_relaxing": "Mo₂, Mo₂ at 0.9 Å, Mo₂ at 1.7 Å, Ge₂ at 2.6 Å", "on_the_relaxed_bare_face": "each element's outermost atom lies at a depth of 0.0 Å for Mo and 2.6 Å for Ge", "bare_work_function_eV": 3.98}, "film": {"formula": "Cr", "space_group": "Im-3m", "lattice_lengths_A": [2.951, 2.951, 2.951], "face": "(110)", "cells_in_the_ending": 1, "outer_planes_before_relaxing": "Cr₂, Cr₂ at 2.1 Å", "space_group_note": "The group is that without the spins. The cell was relaxed in a magnetic order of lower symmetry.", "note": "The lattice lengths are the unstrained crystal's, and the bare levels the strained film's.", "bare_work_function_eV": 5.07}, "fit": "3 cells of Cr(110) on 1 of Mo₃Ge(110), with [1-11] along [001], in 34.4 Å² and 68 atoms; the film is strained by −3.5% and −3.5% in the plane and +3.9% along its normal", "values": {"work_of_separation_J_per_m2": 5.11, "shortest_distance_across_A": 2.44, "contact_potential_eV": 1.08}, "standard_errors": {}, "definitions": {"work_of_separation_J_per_m2": "The energy to part the interface into two relaxed slabs, with the film still strained.", "shortest_distance_across_A": "The shortest distance between an atom of the substrate and one of the film.", "contact_potential_eV": "The film's work function less the substrate's, on the bare faces that join."}, "search": ["the learned potential PET-MAD, with D3's dispersion, relaxed 30 placings of 3 pairs of endings, and has a work of separation of 5.89 J/m² for this one", "Mo₃Ge ends, before relaxing and in one cell of its face, in Mo₂, Mo₂ at 0.9 Å, Mo₂ at 1.7 Å, Ge₂ at 2.6 Å", "Cr ends, before relaxing and in one cell of its face, in Cr₂, Cr₂ at 2.1 Å", "the potential has no spin, and was given V in place of Cr", "in the search, magnetic Cr kept its bulk's structure throughout"], "other_endings": ["in the same DFT with Mo₃Ge ending in Ge, Mo₂ at 0.9 Å, Mo₂ at 1.7 Å, Mo₂ at 2.6 Å (the cut goes through a plane of Ge₂, and leaves it partly filled, with Ge), which ranks 0.94 J/m² behind: contact potential +0.47 eV and work of separation 4.16 J/m², with a bare work function of 4.60 eV for Mo₃Ge and Cr–Ge nearest across (its joined cell's furthest atom, of Ge, moved 0.44 Å)", "in the same DFT with Mo₃Ge ending in Ge₂, Mo₂ at 0.9 Å, Mo₂ at 1.7 Å, Mo₂ at 2.6 Å, which ranks 1.48 J/m² behind: contact potential +0.42 eV and work of separation 3.64 J/m², with a bare work function of 4.64 eV for Mo₃Ge and Cr–Ge nearest across (its joined cell's furthest atom, of Cr, moved 0.27 Å)"], "bonding": "shortest distance across 2.44 Å (Cr–Mo, the film's atom first); contacts within 1.17 times their covalent radii and 0.7 Å of both atoms' shortest: Cr–Mo 40.7 per nm² at 2.44–3.10 Å", "magnetism": ["bulk Cr is antiferromagnetic, with 2.7 µB on Cr, which came lowest from 3 collinear starts in VASP's r²SCAN before it was relaxed, by 293 meV for each magnetic atom; longer and non-collinear orders weren't tried, and the real crystal's may differ", "in our DFT code's spheres, which differ from VASP's, its magnetic atoms nearest the interface have 2.0 to 2.4 µB on Cr, against 2.8 µB on Cr at the bare face; inside the slab they have 2.2 to 2.3 µB on Cr", "Cr's cells are counted as magnetic ones, and its slab's moments needn't cancel", "with spins started as in the bulk, the joined cell has −0.5 µB, and its parts 0.0"], "moments_of_the_structures_atoms_bohr_magnetons": [-0.0, -0.0, 0.02, 0.03, -0.01, -0.0, -0.0, -0.0, -0.0, -0.0, 0.02, 0.02, -0.01, -0.0, -0.02, -0.02, -0.0, -0.0, 0.03, 0.04, -0.0, 0.02, -0.05, -0.05, -0.0, -0.0, 0.08, 0.08, -0.21, 0.21, -0.15, -0.15, 2.79, -2.79, 2.35, -2.35, 2.25, -2.26, 2.18, -2.18, 2.11, -2.07, 2.1, -2.37, 2.79, -2.79, 2.35, -2.35, 2.26, -2.25, 2.18, -2.18, 2.34, -2.11, 2.1, -2.37, 2.79, -2.79, 2.35, -2.35, 2.25, -2.25, 2.16, -2.16, 2.11, -2.11, 1.99, -2.14], "structure": {"cell_A": [[4.932, 0.0, 0.0], [0.0, 6.975, 0.0], [0.0, 0.0, 40.32]], "symbols": "Ge Ge Mo Mo Mo Mo Mo Mo Ge Ge Mo Mo Mo Mo Mo Mo Ge Ge Mo Mo Mo Mo Mo Mo Ge Ge Mo Mo Mo Mo Mo Mo Cr Cr Cr Cr Cr Cr Cr Cr Cr Cr Cr Cr Cr Cr Cr Cr Cr Cr Cr Cr Cr Cr Cr Cr Cr Cr Cr Cr Cr Cr Cr Cr Cr Cr Cr Cr", "substrate_atoms": 32, "positions_from_the_learned_potential_A": [[0.01, 6.94, 7.42], [2.47, 3.52, 7.42], [2.47, 6.22, 8.18], [0.0, 4.24, 8.17], [1.24, 1.75, 9.09], [3.7, 1.74, 9.09], [2.47, 4.42, 9.91], [0.0, 6.04, 9.91], [0.0, 3.49, 10.78], [2.47, 0.0, 10.78], [2.47, 2.61, 11.64], [0.0, 0.88, 11.64], [1.23, 5.23, 12.51], [3.7, 5.23, 12.51], [2.47, 0.87, 13.38], [0.0, 2.62, 13.38], [0.0, 0.0, 14.25], [2.47, 3.49, 14.25], [2.47, 6.1, 15.11], [0.0, 4.36, 15.11], [1.23, 1.74, 15.99], [3.7, 1.74, 16.0], [2.47, 4.35, 16.86], [4.93, 6.11, 16.86], [0.0, 3.53, 17.66], [2.46, 6.94, 17.66], [2.46, 2.64, 18.6], [4.93, 0.85, 18.6], [1.23, 5.23, 19.53], [3.7, 5.23, 19.54], [2.46, 0.74, 20.16], [0.0, 2.75, 20.16], [2.05, 2.91, 32.9], [1.23, 5.23, 32.9], [0.41, 4.07, 30.73], [2.88, 4.07, 30.73], [2.05, 2.91, 28.56], [1.23, 5.23, 28.56], [0.41, 4.07, 26.4], [2.88, 4.07, 26.4], [2.05, 2.91, 24.23], [1.23, 5.23, 24.23], [0.41, 4.07, 22.06], [2.88, 4.07, 22.06], [3.7, 5.23, 32.9], [2.88, 0.58, 32.9], [2.05, 6.4, 30.73], [4.52, 6.4, 30.73], [3.7, 5.23, 28.56], [2.88, 0.58, 28.56], [2.05, 6.4, 26.4], [4.52, 6.4, 26.4], [3.7, 5.23, 24.23], [2.88, 0.58, 24.23], [2.05, 6.4, 22.06], [4.52, 6.4, 22.06], [0.41, 0.58, 32.9], [4.52, 2.91, 32.9], [3.7, 1.75, 30.73], [1.23, 1.75, 30.73], [0.41, 0.58, 28.56], [4.52, 2.91, 28.56], [3.7, 1.75, 26.4], [1.23, 1.75, 26.4], [0.41, 0.58, 24.23], [4.52, 2.91, 24.23], [3.7, 1.75, 22.06], [1.23, 1.75, 22.06]], "relaxed_positions_A": [[0.01, 6.94, 7.42], [2.47, 3.52, 7.42], [2.47, 6.22, 8.18], [0.0, 4.24, 8.17], [1.24, 1.75, 9.09], [3.7, 1.74, 9.09], [2.47, 4.42, 9.91], [0.0, 6.04, 9.91], [0.0, 3.49, 10.78], [2.47, 0.0, 10.78], [2.47, 2.61, 11.64], [0.0, 0.88, 11.64], [1.23, 5.23, 12.51], [3.7, 5.23, 12.51], [2.47, 0.87, 13.38], [0.0, 2.62, 13.38], [0.0, 0.0, 14.25], [2.47, 3.49, 14.25], [2.47, 6.1, 15.12], [-0.0, 4.37, 15.12], [1.23, 1.74, 15.98], [3.7, 1.74, 15.98], [2.47, 4.35, 16.88], [4.93, 6.11, 16.88], [0.01, 3.51, 17.7], [2.45, 6.95, 17.7], [2.47, 2.63, 18.62], [4.93, 0.85, 18.62], [1.23, 5.23, 19.56], [3.7, 5.23, 19.53], [2.44, 0.83, 20.19], [0.02, 2.66, 20.19], [2.05, 2.91, 32.79], [1.23, 5.23, 32.79], [0.41, 4.07, 30.62], [2.88, 4.07, 30.62], [2.05, 2.91, 28.45], [1.23, 5.23, 28.45], [0.41, 4.08, 26.34], [2.87, 4.08, 26.34], [2.04, 2.93, 24.26], [1.23, 5.23, 24.18], [0.37, 4.13, 22.11], [2.83, 4.0, 21.92], [3.7, 5.23, 32.79], [2.88, 0.58, 32.79], [2.05, 6.39, 30.62], [4.52, 6.39, 30.62], [3.7, 5.23, 28.45], [2.88, 0.58, 28.45], [2.06, 6.39, 26.34], [4.53, 6.39, 26.34], [3.7, 5.23, 24.2], [2.9, 0.56, 24.26], [2.1, 6.33, 22.11], [4.57, 6.46, 21.92], [0.41, 0.58, 32.79], [4.52, 2.91, 32.79], [3.7, 1.74, 30.62], [1.23, 1.74, 30.62], [0.41, 0.58, 28.45], [4.52, 2.91, 28.45], [3.7, 1.74, 26.35], [1.23, 1.74, 26.34], [0.43, 0.56, 24.26], [4.49, 2.93, 24.26], [3.7, 1.74, 22.29], [1.23, 1.74, 22.34]], "largest_force_eV_per_A": 0.07}, "run_times": ["structure search with the learned potential PET-MAD and D3 (68 atoms): 99 s on 16 vCPUs (Intel Xeon).", "r²SCAN+rVV10 relaxation of a slab in our DFT code, 8 runs (32 to 68 atoms): 44 to 728 s each on 16 vCPUs (AMD EPYC, Intel Xeon).", "r²SCAN+rVV10 single point of a slab in our DFT code, 3 runs (68 atoms): 340 to 363 s each on 60 vCPUs (AMD EPYC, Intel Xeon).", "r²SCAN+rVV10 single point of a slab in our DFT code, 4 runs (32 to 36 atoms): 32 to 61 s each on 16 vCPUs (AMD EPYC)."]}